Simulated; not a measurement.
{"formula": "C2H5N11O2", "space_group": "P-1", "property": "refractive index and optical absorption", "method": {"name": "r²SCAN+rVV10 by independent particles, moved to HSE06's gap, without excitons, local fields, phonons or spin–orbit coupling", "program": "dft", "known_error": "In our tests on three crystals of molecules or rare-gas atoms the refractive index was 6 to 9% too high, partly because their relaxed cells are denser than the measured ones."}, "notes": ["Local fields, which are strong in a molecule or a molecular ion, would lower the index most along its bonds, and can halve the birefringence, though they hardly changed a carbonate's.", "The onsets rest on HSE06's gap, which is too narrow in such crystals, and leave out excitons, which lower a real edge and so take back much of that error, or reverse it. In our two tests, that gap lay 0.3 and 0.4 eV above the measured edge of absorption.", "Coordinates of k are in the reciprocal axes of the conventional cell.", "The remaining notes are on the crystal's structure and ground state.", "In a crystal of molecules, the gap in r²SCAN+rVV10 was typically 35 to 45% narrower than by G₀W₀ in our tests."], "values": {"refractive_index_at_long_wavelengths": 1.72, "electronic_permittivity": 2.95, "refractive_index_at_589_nm": 1.75, "refractive_index_at_589_nm_by_polarisation": {"at 51° from a": 1.57, "at 22° from c": 1.77, "at 41° from a": 1.91}, "birefringence_at_long_wavelengths": 0.317, "birefringence_at_589_nm": 0.34, "abbe_number": 26, "onset_of_direct_absorption_at_1_per_μm_eV": 3.3, "onset_above_band_gap_eV": 0.01, "onset_of_direct_absorption_at_10_per_μm_eV": 4.83, "direct_absorption_at_589_nm_per_μm": 0, "efficiency_of_an_ideal_solar_cell_0.5_μm_thick_by_direct_absorption_percent": 1.5}, "structure": {"cell": {"a": 6.992, "b": 7.202, "c": 8.709, "alpha": 68.28, "beta": 86.98, "gamma": 78.79}, "sites": [["C", "2i", 0.028, 0.286, 0.3382], ["C", "2i", 0.4455, 0.1443, 0.8006], ["H", "2i", 0.0012, 0.7526, 0.937], ["H", "2i", 0.111, 0.9475, 0.6374], ["H", "2i", 0.2074, 0.8525, 0.8915], ["H", "2i", 0.2191, 0.5999, 0.9271], ["H", "2i", 0.3278, 0.5569, 0.2917], ["O", "2i", 0.2964, 0.883, 0.3636], ["O", "2i", 0.4909, 0.1012, 0.3093], ["N", "2i", 0.095, 0.2258, 0.4952], ["N", "2i", 0.109, 0.4356, 0.2335], ["N", "2i", 0.1129, 0.7953, 0.7041], ["N", "2i", 0.135, 0.7454, 0.8772], ["N", "2i", 0.234, 0.2075, 0.9612], ["N", "2i", 0.2224, 0.3411, 0.489], ["N", "2i", 0.2264, 0.4626, 0.3358], ["N", "2i", 0.2947, 0.0769, 0.8862], ["N", "2i", 0.3455, 0.3467, 0.9201], ["N", "2i", 0.4391, 0.9536, 0.2989], ["N", "2i", 0.4818, 0.309, 0.8184]], "relaxed_in": "r²SCAN+rVV10", "starting_structure": "a measured one from the Crystallography Open Database"}, "ground_state": {"method": "r²SCAN+rVV10", "program": "dft", "energy_above_hull_meV_per_atom": 477, "magnetic_order": "none"}, "notes_on_the_results": {"notes": ["Every transition is moved up by 1.10 eV, which makes the least direct gap 3.30 eV, as in HSE06. That is also its band gap.", "The transition across r²SCAN+rVV10's least direct gap, at the zone-boundary point k = (0.5, 0, 0), is weak: its Kane energy 2|p|²/m is 0.05 eV, as a mean over polarisations. The first transition at that point whose mean Kane energy is 1 eV or more lies 2.26 eV higher.", "Some polarisation reaches 1 per μm at 3.30 eV, and at 3.44 eV all of them do, a spread of 0.14 eV. The first polarisation lies at 12° from a and the last at 50° from c, 65° apart.", "Up to 10 eV, the mean ε₂, smoothed by 0.1 eV, has 6 peaks, of which the lowest in energy and the most prominent are 0.33 at 3.5 eV, 4.0 at 5.6 eV, 3.7 at 7.7 eV and 1.5 at 8.8 eV."]}, "run_times": {"this_property": ["HSE06 single point with band energies (40 atoms, 36 k-points, bands at 7 k-points): 41 s on 32 vCPUs (Intel Xeon).", "r²SCAN+rVV10 single point with independent-particle optics (40 atoms, 45 k-points, 177 bands, k·p interpolation between the k-points): 39 s on 16 vCPUs (Intel Xeon).", "r²SCAN+rVV10 single point with independent-particle optics (40 atoms, 45 k-points, 1 k-point for the optics, 53 empty bands): 22 s on 16 vCPUs (Intel Xeon).", "Together these used 38 vCPU-minutes."]}}